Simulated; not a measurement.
{"formula": "GdH3", "space_group": "P6_3/mmc", "property": "orbital make-up of the electronic states", "method": {"name": "r²SCAN, with Löwdin's projections of the states", "program": "our DFT code", "known_error": "In our tests on 61 crystals, our DFT code and VASP agreed within 0.05 eV on a centre and 1 point on a share nine times in ten, but another choice of orbitals often changes a share by 10 to 60% of itself, and typically moves a centre by 0.1 eV, or by 0.3 for an early metal's d and 0.7 for a metal's p."}, "notes": ["Our DFT code projects the states on free atoms' orbitals, made orthogonal by Löwdin's method, and our own script averages over energy, so counts and shares are approximate.", "A shell's centre is the mean energy of the middle 80% of its filled states, over all its element's atoms, and its marks are the means around their 10% and 90% points. Its count includes its share of the bonds, so a formally empty shell has one too.", "r²SCAN puts Gd's filled 4f states about 3 eV too high, and its empty ones too low.", "Energies are from the valence-band top, and states are counted down to −12 eV, or −17 for Gd 5d. A shell may have gaps between its marks, so its centre is a mean and needn't be a level. Weight in a distant band can pull a mark far out, and the centre too.", "The shares of the highest filled and the lowest empty state are means over any states that are degenerate with them. Those within 0.3 eV can differ, since a flatter band nearby can outweigh that state.", "The rest of the states lies in shells that aren't named, such as most elements' outer s, or in no orbital, as between the atoms. Most metals' empty p shells aren't projected on, so their neighbours' counts and shares take in part of that weight.", "The d shell of Gd is wide enough to take in part of the neighbours' states, so its weight in the filled states can be too high.", "These states are calculated without spin–orbit coupling, which would split Gd 4f.", "The remaining notes are on the crystal's structure and ground state.", "A real form can lie above another if it is made at high pressure or temperature. DFT can also misrank two forms, as r²SCAN puts rutile above anatase, and hcp Co above bcc.", "r²SCAN can choose the wrong magnetic order, or give one to a crystal that really has none."], "caution": "The crystal's structure or ground state is in some doubt; see the notes after the results.", "values": {"filled_shells": {"Gd 5d": {"electrons_per_atom": 1.9, "centre_eV": -3.51, "lower_mark_eV": -5.1, "upper_mark_eV": -2.2}, "Gd 4f": {"electrons_per_atom": 7.1, "centre_eV": -4.76, "lower_mark_eV": -4.9, "upper_mark_eV": -4.6}, "H 1s": {"electrons_per_atom": 1.2, "centre_eV": -3.74, "lower_mark_eV": -5.8, "upper_mark_eV": -2.1}}, "shares_within_0.3_eV_of_the_valence_band_top_percent": {"H 1s": 76, "Gd 4f": 16, "Gd 5d": 6, "the rest": 2}, "shares_within_0.3_eV_of_the_conduction_band_bottom_percent": {"Gd 5d": 94, "H 1s": 2, "Gd 4f": 2, "the rest": 1}, "shares_of_the_highest_filled_state_percent": {"H 1s": 79, "Gd 4f": 19, "Gd 5d": 1, "the rest": 2}, "shares_of_the_lowest_empty_state_percent": {"Gd 5d": 96, "H 1s": 1, "Gd 4f": 1, "the rest": 1}}, "structure": {"cell": {"a": 3.72, "c": 6.701}, "sites": [["Gd", "2c", "1/3", "2/3", 0.25], ["H", "2b", 0, 0, 0.25], ["H", "4f", "1/3", "2/3", 0.5931]], "relaxed_in": "r²SCAN", "starting_structure": "a calculated one from the Materials Project"}, "ground_state": {"method": "r²SCAN", "program": "our DFT code", "energy_above_hull_meV_per_atom": 6, "magnetic_order": "antiferromagnetic", "kind_of_order_is_decided_in_this_method": false}, "notes_on_the_results": {"notes": ["The remaining notes are on the crystal's structure and ground state.", "The crystal lies 6 meV per atom above another structure of this formula, a measured one (COD 1520968) in space group P-3c1.", "The magnetic order is undecided, since the lowest states are too close to rank with confidence.", "In r²SCAN, a gap as narrow as this crystal's is often half the real one, or less."]}, "run_times": {"this_property": ["Our DFT code, r²SCAN single point with density of states (32 atoms, 180 k-points, 648-point k-mesh for the density of states, spin-polarised): 63 s on 16 vCPUs (AMD EPYC)."]}}